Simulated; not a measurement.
{"formula": "MnPd8Cu2", "space_group": "C2/m", "property": "plasma frequency and Fermi velocity", "method": {"name": "r²SCAN", "program": "The DFT code and BoltzTraP2 26.3.1", "known_error": "In our tests on 28 metals, its plasma frequencies missed the measured ones by 13% in the median and were mostly too high, most of all in the magnets Fe and FeSn, at 1.7 and 2.6 times the measured."}, "notes": ["These are the figures of the magnetic order that is given, and can change much with that order.", "The remaining notes are on the crystal's structure and ground state.", "r²SCAN can give a metal moments that are too large, or that the real one lacks, and can choose the wrong order."], "caution": "Some of these results are doubtful; see the notes after them.", "values": {"plasma_frequency_eV": null, "rms_fermi_velocity_1e5_m_per_s": null, "resistivity_times_mean_free_path_1e-16_ohm_m2": null}, "structure": {"cell": {"a": 13.797, "b": 3.874, "c": 6.161, "beta": 106.72}, "sites": [["Mn", "2a", 0, 0, 0], ["Pd", "4i", 0.096, 0, 0.4573], ["Pd", "4i", 0.1821, 0, 0.9153], ["Pd", "4i", 0.3595, 0, 0.806], ["Pd", "4i", 0.4529, 0, 0.2698], ["Cu", "4i", 0.2729, 0, 0.3639]], "relaxed_in": "r²SCAN", "starting_structure": "a calculated one from the Alexandria database"}, "ground_state": {"method": "r²SCAN", "program": "dft", "energy_above_hull_meV_per_atom": 14, "magnetic_order": "antiferromagnetic"}, "notes_on_the_results": {"notes": ["The sums over the Fermi surface are at 300 K, without spin–orbit coupling. The plasma frequency is Drude's, unscreened. All electrons are taken to have one mean free path λ, which isn't calculated. Correlations that make electrons heavier are left out. The figures below failed a check, so they are only a guide, and aren't given as values.", "The plasma frequency is 3.86 eV along b, 3.82 at 18° from [101] and 2.90 at 26° from [10−1], with a root mean square of 3.55. The root-mean-square velocity is 2.96 × 10⁵ m/s. On their own k-mesh, these sums have 0.79 states per eV and atom at the Fermi level.", "The resistivity times λ is 12.1 × 10⁻¹⁶ Ω m² along b, 14.5 at 16° from [101] and 20.2 at 26° from c, with a harmonic mean of 14.9.", "These figures fail our check of the slopes at some points, where the interpolated ones are about 7% too shallow."]}, "run_times": {"this_property": ["r²SCAN single point with band energies, 94 runs (22 atoms, 300 k-points, spin-polarised): from 73 s (bands at 69 k-points) to 3.8 min (bands at 205 k-points) on 16 vCPUs, summing to 3.1 h.", "BoltzTraP2, band interpolation and Boltzmann transport, 4 runs (22 atoms): from 9 s (32 bands, 69 irreducible k-points) to 23 s (32 bands, 1,416 irreducible k-points) on 4 vCPUs (AMD EPYC), summing to 57 s.", "BoltzTraP2, band interpolation and Boltzmann transport, 2 runs (22 atoms, 32 bands): 53 s (3,886 irreducible k-points) and 6.2 min (11,111 irreducible k-points) on 32 vCPUs (Intel Xeon).", "Together these used 54 vCPU-hours."]}}